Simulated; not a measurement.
{"material": "Si₀.₉₀₆₂₅Ge₀.₀₉₃₇₅/Si₀.₁₈₇₅Ge₀.₈₁₂₅ on Si₀.₅Ge₀.₅(001)", "family": "junctions of silicon, germanium and tin", "design": {"substrate": "Si0.5Ge0.5", "face": "001", "first": "Si0.90625Ge0.09375", "second": "Si0.1875Ge0.8125"}, "junction": "Si₀.₉₀₆₂₅Ge₀.₀₉₃₇₅/Si₀.₁₈₇₅Ge₀.₈₁₂₅ on Si₀.₅Ge₀.₅(001)", "substrate": "Si0.5Ge0.5", "face": "001", "method": "VASP. Each layer is strained to the substrate's lattice and relaxed in r²SCAN+rVV10. Its band edges are HSE06's, plus the shift that spin–orbit coupling gives the valence edge in r²SCAN. A superlattice of the two, relaxed in r²SCAN, lines them up. An alloy's conduction edge is the centre of its lowest unfolded valley. Its valence edge comes from the centre of its cell's three top levels, split again by the standard three-band formula, with its parents' calculated splitting under this strain and the cell's own strength of spin–orbit coupling.", "check_against_measurements": {"summary": "Against 19 measured junctions on (001), the barrier for holes missed by 0.10 eV on average, which passed narrowly. Most were measured by only one laboratory each, 17 have pure silicon as one side, and only three differ in tin, by up to 10%. The four barriers for electrons all join silicon to alloys with at most 35% germanium, so those in germanium-rich or tin alloys are unchecked, as are junctions of germanium with its tin alloys, the (110) face and the gaps.", "properties": {"barrier for holes": {"bar": "met", "least_change_taken_as_resolved": "0.2 eV"}, "barrier for electrons": {"bar": "missed, with only four measured junctions against the six needed, though those were 0.05 eV off on average", "least_change_taken_as_resolved": "0.2 eV"}}}, "limits": "The atoms are at rest and the interfaces abrupt. Each layer is taken as coherent and uniform, whether or not it could be grown so. This method's gaps are mostly too small, by up to about 0.3 eV in cubic III–V compounds, 0.5 in cubic II–VI ones and 0.9 in ZnO, so it can close a narrow gap that is really open. Against the centre of the top levels in cells of 256 atoms, in r²SCAN without spin–orbit coupling, an alloy's valence edge was mostly within 0.04 eV, but up to 0.12 too low in alloys of very unlike anions, whose highest, partly localised level lay up to 0.18 above it. The small cell also mixes the valleys, so the conduction edge can lie 0.3 eV above the cell's lowest level, and is then uncertain by about 0.1.", "definition": "A barrier is the step in energy that a carrier meets in passing from the first layer into the second, as the mean of the superlattice's two interfaces. For electrons it is the second layer's conduction edge less the first's, and for holes the first layer's valence edge less the second's.", "barriers_eV": {"HSE06": {"electrons": 0.539, "holes": -0.468}, "HSE06 with spin–orbit coupling": {"electrons": 0.539, "holes": -0.546}}, "alignment_as_calculated": "of type II, with electrons in the first layer and holes in the second, whose edges lie 0.27 eV apart", "first_layer": {"material": "Si0.90625Ge0.09375", "cell": "one special quasirandom structure of 32 atoms", "unstrained_a_by_Vegards_law_A": 5.452, "mean_strain_in_plane_percent": 1.63, "strain_along_growth_axis_percent": -1.33, "mean_tensile_stress_in_plane_GPa": 2.9, "mean_bond_lengths_A": {"Ge–Ge": 2.444, "Si–Ge": 2.402, "Si–Si": 2.37}, "band_gap_eV": {"HSE06": 0.824, "HSE06 with spin–orbit coupling": 0.819}, "HSE06_valleys_above_conduction_edge_eV": {"Δ": [0.27, 0.28, 0.0], "X": [0.38, 0.39, 0.15], "L": [1.01, 1.01, 1.02, 1.01], "Γ": [2.22]}, "splitting_of_top_two_valence_bands_from_its_parents_under_this_strain_eV": 0.187, "small_cells_own_highest_level_above_the_valence_edge_eV": 0.002, "structure_before_relaxing": {"cell_A": [[7.836, 0.0, 0.0], [0.0, 7.836, 0.0], [0.0, 0.0, 10.739]], "symbols": ["Si", "Si", "Si", "Si", "Si", "Si", "Si", "Si", "Si", "Si", "Si", "Si", "Si", "Si", "Si", "Si", "Si", "Si", "Si", "Si", "Si", "Si", "Ge", "Si", "Si", "Si", "Si", "Si", "Si", "Ge", "Si", "Ge"], "positions_A": [[0.0, 0.0, 0.671], [1.959, 0.0, 2.014], [1.959, 1.959, 3.356], [0.0, 1.959, 4.698], [0.0, 0.0, 6.041], [1.959, 0.0, 7.383], [1.959, 1.959, 8.726], [0.0, 1.959, 10.068], [0.0, 3.918, 0.671], [1.959, 3.918, 2.014], [1.959, 5.877, 3.356], [0.0, 5.877, 4.698], [0.0, 3.918, 6.041], [1.959, 3.918, 7.383], [1.959, 5.877, 8.726], [0.0, 5.877, 10.068], [3.918, 0.0, 0.671], [5.877, 0.0, 2.014], [5.877, 1.959, 3.356], [3.918, 1.959, 4.698], [3.918, 0.0, 6.041], [5.877, 0.0, 7.383], [5.877, 1.959, 8.726], [3.918, 1.959, 10.068], [3.918, 3.918, 0.671], [5.877, 3.918, 2.014], [5.877, 5.877, 3.356], [3.918, 5.877, 4.698], [3.918, 3.918, 6.041], [5.877, 3.918, 7.383], [5.877, 5.877, 8.726], [3.918, 5.877, 10.068]]}, "structure_after_relaxing": {"cell_A": [[7.836, 0.0, 0.0], [0.0, 7.836, 0.0], [0.0, 0.0, 10.759]], "symbols": ["Si", "Si", "Si", "Si", "Si", "Si", "Si", "Si", "Si", "Si", "Si", "Si", "Si", "Si", "Si", "Si", "Si", "Si", "Si", "Si", "Si", "Si", "Ge", "Si", "Si", "Si", "Si", "Si", "Si", "Ge", "Si", "Ge"], "positions_A": [[0.007, -0.002, 0.682], [1.956, 0.0, 2.028], [1.956, 1.955, 3.363], [0.004, 1.955, 4.702], [0.004, -0.001, 6.042], [1.955, 0.003, 7.393], [1.958, 1.958, 8.743], [0.028, 1.956, 10.112], [0.004, 3.921, 0.676], [1.956, 3.918, 2.027], [1.959, 5.88, 3.356], [0.008, 5.88, 4.696], [0.029, 3.918, 6.021], [1.955, 3.915, 7.392], [1.935, 5.878, 8.721], [0.004, 5.882, 10.09], [3.911, 0.021, 0.703], [5.88, 0.004, 2.023], [5.88, 1.959, 3.368], [3.914, 1.955, 4.703], [3.914, -0.005, 6.048], [5.881, -0.021, 7.373], [5.877, 1.933, 8.764], [3.889, 1.956, 10.113], [3.914, 3.898, 0.697], [5.88, 3.914, 2.022], [5.877, 5.877, 3.361], [3.911, 5.88, 4.697], [3.89, 3.922, 6.027], [5.881, 3.941, 7.37], [5.902, 5.902, 8.741], [3.914, 5.882, 10.091]]}}, "second_layer": {"material": "Si0.1875Ge0.8125", "cell": "one special quasirandom structure of 32 atoms", "unstrained_a_by_Vegards_law_A": 5.609, "mean_strain_in_plane_percent": -1.21, "strain_along_growth_axis_percent": 0.76, "mean_tensile_stress_in_plane_GPa": -1.8, "mean_bond_lengths_A": {"Ge–Ge": 2.43, "Si–Ge": 2.392, "Si–Si": 2.352}, "band_gap_eV": {"HSE06": 0.895, "HSE06 with spin–orbit coupling": 0.812}, "HSE06_valleys_above_conduction_edge_eV": {"Δ": [0.0, 0.0, 0.17], "X": [0.12, 0.13, 0.26], "L": [0.12, 0.14, 0.14, 0.13], "Γ": [0.69]}, "splitting_of_top_two_valence_bands_from_its_parents_under_this_strain_eV": 0.088, "small_cells_own_highest_level_above_the_valence_edge_eV": -0.002, "structure_before_relaxing": {"cell_A": [[7.836, 0.0, 0.0], [0.0, 7.836, 0.0], [0.0, 0.0, 11.347]], "symbols": ["Ge", "Ge", "Si", "Ge", "Si", "Ge", "Ge", "Ge", "Ge", "Ge", "Ge", "Ge", "Si", "Ge", "Ge", "Ge", "Ge", "Si", "Ge", "Ge", "Ge", "Ge", "Ge", "Ge", "Ge", "Ge", "Si", "Ge", "Ge", "Si", "Ge", "Ge"], "positions_A": [[0.0, 0.0, 0.709], [1.959, 0.0, 2.128], [1.959, 1.959, 3.546], [0.0, 1.959, 4.964], [0.0, 0.0, 6.383], [1.959, 0.0, 7.801], [1.959, 1.959, 9.22], [0.0, 1.959, 10.638], [0.0, 3.918, 0.709], [1.959, 3.918, 2.128], [1.959, 5.877, 3.546], [0.0, 5.877, 4.964], [0.0, 3.918, 6.383], [1.959, 3.918, 7.801], [1.959, 5.877, 9.22], [0.0, 5.877, 10.638], [3.918, 0.0, 0.709], [5.877, 0.0, 2.128], [5.877, 1.959, 3.546], [3.918, 1.959, 4.964], [3.918, 0.0, 6.383], [5.877, 0.0, 7.801], [5.877, 1.959, 9.22], [3.918, 1.959, 10.638], [3.918, 3.918, 0.709], [5.877, 3.918, 2.128], [5.877, 5.877, 3.546], [3.918, 5.877, 4.964], [3.918, 3.918, 6.383], [5.877, 3.918, 7.801], [5.877, 5.877, 9.22], [3.918, 5.877, 10.638]]}, "structure_after_relaxing": {"cell_A": [[7.836, 0.0, 0.0], [0.0, 7.836, 0.0], [0.0, 0.0, 11.303]], "symbols": ["Ge", "Ge", "Si", "Ge", "Si", "Ge", "Ge", "Ge", "Ge", "Ge", "Ge", "Ge", "Si", "Ge", "Ge", "Ge", "Ge", "Si", "Ge", "Ge", "Ge", "Ge", "Ge", "Ge", "Ge", "Ge", "Si", "Ge", "Ge", "Si", "Ge", "Ge"], "positions_A": [[-0.031, -0.001, 0.736], [1.955, 0.026, 2.148], [1.949, 1.962, 3.551], [0.018, 1.96, 4.969], [-0.001, 0.001, 6.344], [1.93, -0.004, 7.742], [1.951, 1.955, 9.179], [-0.014, 1.957, 10.603], [-0.001, 3.917, 0.717], [1.955, 3.89, 2.148], [1.95, 5.873, 3.55], [-0.034, 5.878, 4.969], [-0.029, 3.919, 6.361], [1.932, 3.922, 7.744], [1.952, 5.881, 9.179], [-0.004, 5.878, 10.602], [3.95, -0.001, 0.737], [5.882, -0.025, 2.149], [5.886, 1.933, 3.524], [3.898, 1.961, 4.922], [3.917, 0.001, 6.345], [5.904, 0.005, 7.741], [5.885, 1.986, 9.148], [3.931, 1.957, 10.592], [3.919, 3.917, 0.718], [5.881, 3.945, 2.149], [5.887, 5.902, 3.525], [3.952, 5.878, 4.922], [3.948, 3.919, 6.361], [5.904, 3.915, 7.742], [5.886, 5.851, 9.148], [3.924, 5.878, 10.591]]}}, "superlattice_before_relaxing": {"cell_A": [[7.836, 0.0, 0.0], [0.0, 7.836, 0.0], [0.0, 0.0, 33.094]], "symbols": ["Si", "Si", "Si", "Si", "Si", "Si", "Si", "Si", "Si", "Si", "Si", "Si", "Si", "Si", "Si", "Si", "Si", "Si", "Si", "Si", "Si", "Si", "Ge", "Si", "Si", "Si", "Si", "Si", "Si", "Ge", "Si", "Ge", "Si", "Si", "Si", "Si", "Si", "Si", "Si", "Si", "Si", "Si", "Si", "Si", "Si", "Si", "Si", "Si", "Ge", "Ge", "Si", "Ge", "Si", "Ge", "Ge", "Ge", "Ge", "Ge", "Ge", "Ge", "Si", "Ge", "Ge", "Ge", "Ge", "Si", "Ge", "Ge", "Ge", "Ge", "Ge", "Ge", "Ge", "Ge", "Si", "Ge", "Ge", "Si", "Ge", "Ge", "Ge", "Ge", "Si", "Ge", "Ge", "Ge", "Ge", "Ge", "Ge", "Si", "Ge", "Ge", "Ge", "Ge", "Si", "Ge"], "positions_A": [[0.007, 7.834, 0.682], [1.956, 0.0, 2.028], [1.956, 1.955, 3.363], [0.004, 1.955, 4.702], [0.004, 7.835, 6.042], [1.955, 0.003, 7.393], [1.958, 1.958, 8.743], [0.028, 1.956, 10.112], [0.004, 3.921, 0.676], [1.956, 3.918, 2.027], [1.959, 5.88, 3.356], [0.008, 5.88, 4.696], [0.029, 3.918, 6.021], [1.955, 3.915, 7.392], [1.935, 5.878, 8.721], [0.004, 5.882, 10.09], [3.911, 0.021, 0.703], [5.88, 0.004, 2.023], [5.88, 1.959, 3.368], [3.914, 1.955, 4.703], [3.914, 7.832, 6.048], [5.881, 7.815, 7.373], [5.877, 1.933, 8.764], [3.889, 1.956, 10.113], [3.914, 3.898, 0.697], [5.88, 3.914, 2.022], [5.877, 5.877, 3.361], [3.911, 5.88, 4.697], [3.89, 3.922, 6.027], [5.881, 3.941, 7.37], [5.902, 5.902, 8.741], [3.914, 5.882, 10.091], [0.007, 7.834, 11.441], [1.956, 0.0, 12.787], [1.956, 1.955, 14.122], [0.004, 1.955, 15.462], [0.004, 3.921, 11.435], [1.956, 3.918, 12.786], [1.959, 5.88, 14.115], [0.008, 5.88, 15.455], [3.911, 0.021, 11.462], [5.88, 0.004, 12.782], [5.88, 1.959, 14.127], [3.914, 1.955, 15.462], [3.914, 3.898, 11.456], [5.88, 3.914, 12.781], [5.877, 5.877, 14.12], [3.911, 5.88, 15.456], [7.805, 7.835, 16.875], [1.955, 0.026, 18.287], [1.949, 1.962, 19.69], [0.018, 1.96, 21.107], [7.835, 0.001, 22.483], [1.93, 7.832, 23.881], [1.951, 1.955, 25.318], [7.823, 1.957, 26.741], [7.835, 3.917, 16.856], [1.955, 3.89, 18.286], [1.95, 5.873, 19.689], [7.802, 5.878, 21.107], [7.808, 3.919, 22.5], [1.932, 3.922, 23.882], [1.952, 5.881, 25.317], [7.832, 5.878, 26.741], [3.95, 7.835, 16.876], [5.882, 7.811, 18.288], [5.886, 1.933, 19.662], [3.898, 1.961, 21.061], [3.917, 0.001, 22.484], [5.904, 0.005, 23.88], [5.885, 1.986, 25.286], [3.931, 1.957, 26.73], [3.919, 3.917, 16.856], [5.881, 3.945, 18.287], [5.887, 5.902, 19.664], [3.952, 5.878, 21.06], [3.948, 3.919, 22.5], [5.904, 3.915, 23.88], [5.886, 5.851, 25.287], [3.924, 5.878, 26.73], [7.805, 7.835, 28.178], [1.955, 0.026, 29.59], [1.949, 1.962, 30.993], [0.018, 1.96, 32.411], [7.835, 3.917, 28.159], [1.955, 3.89, 29.59], [1.95, 5.873, 30.992], [7.802, 5.878, 32.411], [3.95, 7.835, 28.179], [5.882, 7.811, 29.591], [5.886, 1.933, 30.966], [3.898, 1.961, 32.364], [3.919, 3.917, 28.16], [5.881, 3.945, 29.591], [5.887, 5.902, 30.967], [3.952, 5.878, 32.364]]}, "superlattice_after_relaxing": {"cell_A": [[7.836, 0.0, 0.0], [0.0, 7.836, 0.0], [0.0, 0.0, 33.094]], "symbols": ["Si", "Si", "Si", "Si", "Si", "Si", "Si", "Si", "Si", "Si", "Si", "Si", "Si", "Si", "Si", "Si", "Si", "Si", "Si", "Si", "Si", "Si", "Ge", "Si", "Si", "Si", "Si", "Si", "Si", "Ge", "Si", "Ge", "Si", "Si", "Si", "Si", "Si", "Si", "Si", "Si", "Si", "Si", "Si", "Si", "Si", "Si", "Si", "Si", "Ge", "Ge", "Si", "Ge", "Si", "Ge", "Ge", "Ge", "Ge", "Ge", "Ge", "Ge", "Si", "Ge", "Ge", "Ge", "Ge", "Si", "Ge", "Ge", "Ge", "Ge", "Ge", "Ge", "Ge", "Ge", "Si", "Ge", "Ge", "Si", "Ge", "Ge", "Ge", "Ge", "Si", "Ge", "Ge", "Ge", "Ge", "Ge", "Ge", "Si", "Ge", "Ge", "Ge", "Ge", "Si", "Ge"], "positions_A": [[-0.003, 7.837, 0.7], [1.962, -0.004, 2.017], [1.959, 1.956, 3.353], [0.007, 1.956, 4.698], [0.006, 7.836, 6.04], [1.954, 0.002, 7.394], [1.958, 1.958, 8.744], [0.03, 1.956, 10.117], [-0.007, 3.918, 0.693], [1.962, 3.922, 2.015], [1.96, 5.88, 3.353], [0.009, 5.88, 4.695], [0.03, 3.917, 6.02], [1.954, 3.915, 7.393], [1.934, 5.878, 8.722], [0.006, 5.881, 10.094], [3.921, 0.002, 0.697], [5.875, 0.006, 2.033], [5.877, 1.96, 3.375], [3.911, 1.956, 4.705], [3.912, 7.832, 6.049], [5.882, 7.815, 7.373], [5.878, 1.933, 8.768], [3.887, 1.956, 10.117], [3.925, 3.917, 0.69], [5.875, 3.912, 2.032], [5.876, 5.877, 3.366], [3.909, 5.88, 4.698], [3.888, 3.922, 6.029], [5.882, 3.94, 7.371], [5.902, 5.902, 8.744], [3.912, 5.881, 10.094], [0.01, 7.834, 11.447], [1.956, 0.001, 12.801], [1.955, 1.954, 14.144], [-0.011, 1.954, 15.461], [0.006, 3.922, 11.442], [1.956, 3.917, 12.801], [1.96, 5.881, 14.135], [-0.001, 5.882, 15.454], [3.908, 0.021, 11.467], [5.88, 0.003, 12.781], [5.881, 1.958, 14.12], [3.929, 1.954, 15.46], [3.912, 3.898, 11.462], [5.88, 3.915, 12.781], [5.875, 5.877, 14.12], [3.919, 5.881, 15.461], [7.81, 7.834, 16.849], [1.952, 0.026, 18.277], [1.947, 1.964, 19.677], [0.017, 1.961, 21.098], [7.834, 0.0, 22.475], [1.93, 7.832, 23.875], [1.951, 1.955, 25.316], [7.822, 1.958, 26.746], [7.834, 3.919, 16.823], [1.952, 3.891, 18.267], [1.948, 5.871, 19.677], [7.8, 5.877, 21.098], [7.806, 3.918, 22.493], [1.932, 3.922, 23.877], [1.951, 5.881, 25.316], [7.831, 5.877, 26.747], [3.944, 7.836, 16.859], [5.884, 7.81, 18.266], [5.887, 1.932, 19.646], [3.898, 1.961, 21.048], [3.918, 0.001, 22.475], [5.905, 0.004, 23.876], [5.887, 1.987, 25.285], [3.933, 1.958, 26.73], [3.919, 3.917, 16.833], [5.883, 3.945, 18.267], [5.887, 5.903, 19.647], [3.952, 5.877, 21.048], [3.95, 3.919, 22.492], [5.904, 3.914, 23.876], [5.887, 5.85, 25.286], [3.924, 5.877, 26.73], [7.804, 7.836, 28.187], [1.96, 0.026, 29.593], [1.961, 1.956, 31.002], [0.022, 1.955, 32.406], [7.836, 3.917, 28.172], [1.96, 3.891, 29.603], [1.961, 5.88, 31.003], [7.804, 5.882, 32.407], [3.952, 7.835, 28.179], [5.877, 7.81, 29.601], [5.877, 1.932, 30.98], [3.897, 1.955, 32.403], [3.919, 3.917, 28.164], [5.877, 3.946, 29.603], [5.876, 5.903, 30.984], [3.951, 5.883, 32.405]]}, "run_times": ["r²SCAN+rVV10 relaxation of a strained layer in VASP, 2 runs (32 atoms): 660 to 4,463 s each on 16 vCPUs (AMD EPYC).", "r²SCAN and HSE06 levels of a strained layer in VASP, 2 runs (32 atoms): 429 to 2,096 s each on 16 vCPUs (AMD EPYC).", "r²SCAN levels of a strained layer, without and with spin–orbit coupling, in VASP, 2 runs (32 atoms): 216 to 582 s each on 16 vCPUs (AMD EPYC).", "r²SCAN relaxation of the superlattice in VASP (96 atoms): 342 s on 60 vCPUs (AMD EPYC)."]}